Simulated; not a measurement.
{"formula": "C12H14N2O6P2Zn", "space_group": "P-1", "property": "refractive index and optical absorption", "method": {"name": "r²SCAN+rVV10 by independent particles, moved to HSE06's gap, without excitons, local fields, phonons or spin–orbit coupling", "program": "dft", "known_error": "In our tests on 54 crystals with direct gaps over 1.2 eV, it missed the refractive index measured below the gap by 3% on average, while Abbe numbers were about a quarter too high, and absorption near the edge was often only half the measured."}, "notes": ["Local fields would lower the index and the absorption most for light polarised perpendicular to its layers. In our tests on four layered semiconductors, that index less the one within the layers was 0.2 to 0.6 too high, so a large birefringence may be half the real one, and a small one many times too small or of the wrong sign.", "Coordinates of k are in the reciprocal axes of the conventional cell.", "The remaining notes are on the crystal's structure and ground state.", "The gap in r²SCAN+rVV10 is typically 20 to 30% too narrow, by our tests."], "values": {"refractive_index_at_long_wavelengths": 1.76, "electronic_permittivity": 3.09, "refractive_index_at_589_nm": 1.8, "refractive_index_at_589_nm_by_polarisation": {"at 38° from c": 1.58, "at 9° from b": 1.83, "at 41° from a": 1.98}, "birefringence_at_long_wavelengths": 0.343, "birefringence_at_589_nm": 0.404, "abbe_number": 22, "onset_of_direct_absorption_at_1_per_μm_eV": 4.18, "onset_above_band_gap_eV": 0.15, "onset_of_direct_absorption_at_10_per_μm_eV": 4.25, "direct_absorption_at_589_nm_per_μm": 0, "efficiency_of_an_ideal_solar_cell_0.5_μm_thick_by_direct_absorption_percent": 0.0}, "structure": {"cell": {"a": 5.486, "b": 10.639, "c": 12.299, "alpha": 97.1, "beta": 90.41, "gamma": 103.28}, "sites": [["N", "2i", 0.0223, 0.016, 0.328], ["N", "2i", 0.4047, 0.076, 0.202], ["H", "2i", -0.0185, 0.395, 0.9324], ["H", "2i", 0.0845, 0.7078, 0.2674], ["H", "2i", 0.0974, 0.9264, 0.9523], ["H", "2i", 0.1038, 0.5323, 0.761], ["H", "2i", 0.1594, 0.5962, 0.4298], ["H", "2i", 0.2399, 0.9199, 0.5775], ["H", "2i", 0.2536, 0.4642, 0.4761], ["H", "2i", 0.2302, 0.166, 0.9338], ["H", "2i", 0.2755, 0.3313, 0.6111], ["H", "2i", 0.3483, 0.7794, 0.8638], ["H", "2i", 0.3985, 0.7568, 0.1744], ["H", "2i", 0.3892, 0.4998, 0.8841], ["H", "2i", 0.4427, 0.1437, 0.5294], ["H", "2i", 0.4289, 0.6303, 0.9901], ["Zn", "2i", 0.1992, 0.2034, 0.2892], ["C", "2i", 0.0111, 0.7885, 0.3045], ["C", "2i", 0.1157, 0.9154, 0.2842], ["C", "2i", 0.1378, 0.5345, 0.4958], ["C", "2i", 0.1747, 0.0059, 0.6083], ["C", "2i", 0.1918, 0.2335, 0.6279], ["C", "2i", 0.2591, 0.9661, 0.907], ["C", "2i", 0.2869, 0.1291, 0.5836], ["C", "2i", 0.3325, 0.9494, 0.214], ["C", "2i", 0.3337, 0.0976, 0.8962], ["C", "2i", 0.3971, 0.8827, 0.8569], ["C", "2i", 0.4589, 0.8589, 0.1647], ["C", "2i", 0.4968, 0.4532, 0.0425], ["P", "2i", 0.187, 0.3921, 0.0877], ["P", "2i", 0.2565, 0.6387, 0.6203], ["O", "2i", 0.0201, 0.3306, 0.9793], ["O", "2i", 0.0893, 0.7317, 0.6462], ["O", "2i", 0.0926, 0.5062, 0.1452], ["O", "2i", 0.1857, 0.2808, 0.1516], ["O", "2i", 0.2494, 0.5452, 0.7114], ["O", "2i", 0.47, 0.299, 0.3948]], "relaxed_in": "r²SCAN+rVV10", "starting_structure": "a measured one from the Crystallography Open Database"}, "ground_state": {"method": "r²SCAN+rVV10", "program": "dft", "energy_above_hull_meV_per_atom": 140, "magnetic_order": "none"}, "notes_on_the_results": {"notes": ["Every transition is moved up by 0.91 eV, which makes the least direct gap 4.05 eV, as in HSE06. That is also its band gap, to within 0.02 eV.", "The transition across r²SCAN+rVV10's least direct gap, at the zone-boundary point k = (0.5, 0, −0.5), is weak: its Kane energy 2|p|²/m is 0.02 eV, as a mean over polarisations. The first transition at that point whose mean Kane energy is 1 eV or more lies 0.53 eV higher.", "Some polarisation reaches 1 per μm at 4.17 eV, and at 4.38 eV all of them do, a spread of 0.22 eV. The first polarisation lies at 43° from a and the last at 40° from b, 87° apart.", "Up to 11 eV, the mean ε₂, smoothed by 0.1 eV, has peaks of 3.9 at 4.5 eV, 2.1 at 5.8 eV, 2.1 at 6.7 eV and 1.1 at 8.1 eV.", "The onsets share the error of HSE06's gap. In our tests on crystals other than halides to which it gave 4 to 6 eV, HSE06 missed 14 measured band gaps by 0.4 eV on average, nearly always too narrow, and 28 edges of absorption by as much, either way."]}, "run_times": {"this_property": ["HSE06 single point with band energies (74 atoms, 12 k-points, bands at 4 k-points): 42 s on 32 vCPUs (AMD EPYC).", "r²SCAN+rVV10 single point with independent-particle optics (74 atoms, 30 k-points, 302 bands, k·p interpolation between the k-points): 73 s on 16 vCPUs (AMD EPYC).", "r²SCAN+rVV10 single point with independent-particle optics (74 atoms, 30 k-points, 1 k-point for the optics, 102 empty bands): 43 s on 16 vCPUs (AMD EPYC).", "Together these used 53 vCPU-minutes."]}}